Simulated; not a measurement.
{"formula": "Ba2FeIr3O12", "space_group": "R-3m", "property": "plasma frequency and Fermi velocity", "method": {"name": "r²SCAN", "program": "The DFT code and BoltzTraP2 26.3.1", "known_error": "In our tests on 28 metals, its plasma frequencies missed the measured ones by 13% in the median and were mostly too high, most of all in the magnets Fe and FeSn, at 1.7 and 2.6 times the measured."}, "notes": ["BoltzTraP2 interpolated the bands from 231 irreducible k-points. The sums over the Fermi surface are at 300 K, without spin–orbit coupling. The plasma frequency is Drude's, unscreened. All electrons are taken to have one mean free path λ, which isn't calculated. Correlations that make electrons heavier are left out.", "These are the figures of the magnetic order that is given, and can change much with that order.", "The remaining notes are on the crystal's structure and ground state.", "Without a U, r²SCAN can turn an insulating oxide or halide with moments into a metal.", "The magnetic orders were compared without spin–orbit coupling, which is strong on Ir, and can change which is lowest.", "r²SCAN can give a metal moments that are too large, or that the real one lacks, and can choose the wrong order."], "caution": "The crystal's structure or ground state is in some doubt; see the notes after the results.", "values": {"plasma_frequency_eV": 1.26, "rms_fermi_velocity_1e5_m_per_s": 1.88, "resistivity_times_mean_free_path_1e-16_ohm_m2": 62.9, "lowest_plasma_frequency_eV": 1.17, "highest_plasma_frequency_eV": 1.43, "resistivity_times_mean_free_path_along_best_axis_1e-16_ohm_m2": 50.5, "resistivity_times_mean_free_path_along_worst_axis_1e-16_ohm_m2": 71.6, "spin_polarisation_of_current_percent": -88}, "structure": {"cell": {"a": 7.031, "c": 16.877}, "sites": [["Ba", "6c", 0, 0, 0.3556], ["Fe", "3a", 0, 0, 0], ["Ir", "9d", 0.5, 0, 0.5], ["O", "18h", 0.1271, 0.8729, 0.9418], ["O", "18h", 0.1343, 0.8657, 0.2022]], "relaxed_in": "r²SCAN", "starting_structure": "a calculated one from the Alexandria database"}, "ground_state": {"method": "r²SCAN", "program": "dft", "energy_above_hull_meV_per_atom": 37, "magnetic_order": "ferrimagnetic", "kind_of_order_is_decided_in_this_method": false}, "notes_on_the_results": {"notes": ["The plasma frequency is 1.17 eV in the ab plane and 1.43 along c, with a root mean square of 1.26.", "The resistivity times λ is 71.6 × 10⁻¹⁶ Ω m² in the ab plane and 50.5 along c, with a harmonic mean of 62.9.", "The mean plasma frequency is 0.31 eV for the majority spin and 1.22 eV for the minority spin, which add in squares. In these sums the two spins have 0.02 and 0.21 states per eV and atom, with root-mean-square velocities of 1.72 and 1.89 × 10⁵ m/s. With one relaxation time, the current's spin polarisation is 88%, in favour of the minority spin.", "The remaining notes are on the crystal's structure and ground state.", "The crystal's relaxation moved far from the starting structure.", "The magnetic order is undecided, since the lowest states are too close to rank with confidence.", "Spin–orbit coupling takes the ground state's density of states at the Fermi level from 0.23 to 0.29 per eV per atom."]}, "run_times": {"this_property": ["r²SCAN single point with band energies, 5 runs (18 atoms, 432 k-points, spin-polarised): from 38 s (bands at 44 k-points) to 2.5 min (bands at 231 k-points) on 16 vCPUs (Intel Xeon), summing to 7.6 min.", "BoltzTraP2, band interpolation and Boltzmann transport, 3 runs (18 atoms, 10 bands): from 5 s (44 irreducible k-points) to 6 s (231 irreducible k-points) on 4 vCPUs (AMD EPYC), summing to 16 s.", "Together these used 2.0 vCPU-hours."]}}